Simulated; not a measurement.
{"formula": "MgPdCu4", "space_group": "F-43m", "property": "orbital make-up of the electronic states", "method": {"name": "r²SCAN, with Löwdin's projections of the states", "program": "our DFT code", "known_error": "In our tests on 61 crystals, our DFT code and VASP agreed within 0.05 eV on a centre and 1 point on a share nine times in ten, but another choice of orbitals often changes a share by 10 to 60% of itself, and typically moves a centre by 0.1 eV, or by 0.3 for an early metal's d and 0.7 for a metal's p."}, "notes": ["Our DFT code projects the states on free atoms' orbitals, made orthogonal by Löwdin's method, and our own script averages over energy, so counts and shares are approximate.", "A shell's centre is the mean energy of the middle 80% of its filled states, over all its element's atoms, and its marks are the means around their 10% and 90% points. Its count includes its share of the bonds, so a formally empty shell has one too.", "Energies are from the Fermi level, and states are counted down to −12 eV. A shell may have gaps between its marks, so its centre is a mean and needn't be a level. Weight in a distant band can pull a mark far out, and the centre too.", "Densities of states are of both spins, and are converged to about 5%, except beside narrow peaks and in dips. Those at the Fermi level are averaged over about 0.1 eV, so beside a steep edge they take in its tail."], "caution": "Some of these results are doubtful; see the notes after them.", "values": {"filled_shells": {"Pd 4d": {"electrons_per_atom": 9.6, "centre_eV": -2.7, "lower_mark_eV": -4.5, "upper_mark_eV": -1.4}, "Cu 3d": {"electrons_per_atom": 9.8, "centre_eV": -3.02, "lower_mark_eV": -4.5, "upper_mark_eV": -1.7}}, "states_at_the_fermi_level_per_eV_per_atom": 0.33, "mean_states_per_eV_per_atom_in_ranges_from_the_fermi_level": {"−1.5 to 0 eV": 0.49, "−0.3 to 0 eV": 0.32, "0 to 0.3 eV": 0.34, "0 to 1.5 eV": 0.32}, "shares_at_the_fermi_level_percent": {"Cu 3d": 23, "Pd 4d": 11, "the rest": 65}, "states_at_the_fermi_level_per_eV_per_atom_of_its_element": {"Pd 4d": 0.23, "Cu 3d": 0.12}}, "structure": {"cell": {"a": 6.813}, "sites": [["Mg", "4a", 0, 0, 0], ["Pd", "4c", 0.25, 0.25, 0.25], ["Cu", "16e", 0.6249, 0.6249, 0.6249]], "relaxed_in": "r²SCAN", "starting_structure": "a calculated one from the Alexandria database"}, "ground_state": {"method": "r²SCAN", "program": "our DFT code", "energy_above_hull_meV_per_atom": 67, "magnetic_order": "none"}, "notes_on_the_results": {"notes": ["Within 1.5 eV of the Fermi level the density of states, per eV and atom and averaged over about 0.1 eV, is highest (2.29) at the lower end of that range. Within 1.5 eV of the Fermi level it is lowest (0.25) at +0.70 eV.", "The rest of the states lies in shells that aren't named, such as most elements' outer s, or in no orbital, as between the atoms. At the Fermi level it is so large that the named shells are a poor description. Most metals' empty p shells aren't projected on, so their neighbours' counts and shares take in part of that weight."]}, "run_times": {"this_property": ["Our DFT code, r²SCAN single point with density of states (6 atoms, 9×9×9 k-mesh, 17×17×17 k-mesh for the density of states): 30 s on 4 vCPUs (AMD EPYC)."]}}